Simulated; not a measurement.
{"formula": "Sr2MnHfS5", "space_group": "Cmc2_1", "property": "lattice thermal conductivity", "of": {"temperature_K": 300}, "method": {"name": "the phonons' Boltzmann equation with three-phonon, four-phonon and isotope scattering but none by spins, and wave-like tunnelling between branches, on forces from r²SCAN", "program": "The DFT code, phono3py 4.13 and FourPhonon 1.3, with our own scripts for the force constants", "known_error": "In our test of r²SCAN near 300 K on 44 crystals that are bonded in three dimensions, it lay typically 13% above single crystals' measured values and 50% above polycrystals', and one in ten was off by a factor of 2. None of those was a metal or a magnet, or held hydrogen."}, "notes": ["The crystal is taken as perfectly ordered, and any mixing of its elements on one kind of site, as in a solid solution, would usually lower the conductivity, and greatly if their masses differ widely.", "The conductivity is a mean over directions, for the perfect lattice as it is at 0 K, whether or not that survives to this temperature.", "The force constants were fitted to the forces in 40 randomly displaced supercells, with Born charges found by perturbation theory with PBEsol+U, on the crystal as relaxed in that, with a U of 3.9 eV on Mn.", "The strongest bonds set the cubic forces' share, which says little of a loosely held atom.", "The carriers' medians are weighted by the heat that each mode carries, and that of the free path needn't be the product of the other two. These medians follow whichever modes still carry the heat, so more scattering can raise them.", "The carriers' speed along a direction is only its part that way, and the figures that name no direction are of the mean.", "Branches are counted from the lowest at each wavevector.", "The phonons' mesh has 390 wavevectors, and a listed mode's share of the heat is that of all its equivalent wavevectors together. The modes nearest Γ also stand for the longer waves that the mesh misses, so their shares, and those of the lowest frequencies, depend on the mesh.", "Tunnelling between branches is in the conductivity, and is left out of the shares of the heat and of the medians.", "An element's sites are numbered in the order in which the structure lists them.", "The heat capacity and the diffusivity too are the vibrations' alone.", "Wavevectors q are in the reciprocal axes of the conventional cell.", "The values leave out spin–orbit coupling.", "The remaining notes are on the crystal's structure and ground state.", "r²SCAN can choose the wrong magnetic order, or give one to a crystal that really has none."], "caution": "The crystal's structure or ground state is in some doubt; see the notes after the results.", "values": {"conductivity_W_per_m_K": 1.4, "conductivity_by_axis_W_per_m_K": {"a": 2.5, "b": 0.93, "c": 0.87}, "isotopically_pure_conductivity_W_per_m_K": 1.5, "conductivity_in_100_nm_grains_W_per_m_K": 1.1, "conductivity_by_axis_within_one_100_nm_grain_W_per_m_K": {"a": 2.0, "b": 0.7, "c": 0.62}, "frequency_below_which_heat_is_carried_in_100_nm_grains_cm-1": {"50%": 51, "90%": 145}, "percent_of_heat_by_the_lowest_three_branches_in_100_nm_grains": 46, "lattice_thermal_diffusivity_mm2_per_s": 0.88, "isochoric_heat_capacity_MJ_per_m3_K": 1.65, "heat_carriers": {"median_free_path_nm": 16, "median_speed_km_per_s": 1.9, "median_lifetime_ps": 8.5, "percent_of_heat_capacity_that_carries_half_the_heat": 0.74}, "heat_carriers_along_the_best_direction": {"median_speed_km_per_s": 1.5, "median_lifetime_ps": 5.3, "percent_of_heat_capacity_that_carries_half_the_heat": 1.4}, "heat_carriers_along_the_worst_direction": {"median_speed_km_per_s": 1.4, "median_lifetime_ps": 17, "percent_of_heat_capacity_that_carries_half_the_heat": 0.13}, "frequency_below_which_heat_is_carried_cm-1": {"50%": 38, "90%": 122}, "percent_of_heat_by_frequency_cm-1": {"0 to 20": 19, "20 to 40": 35, "40 to 60": 12, "60 to 80": 11, "80 to 100": 8, "100 to 120": 5, "120 to 140": 2, "140 to 160": 2, "160 to 180": 1, "over 180": 5}, "percent_of_heat_by_branch": {"1": 17, "2": 23, "3": 19, "4": 3, "5": 5, "6": 3, "7 to 54": 31}, "modes_that_carry_the_most_heat": [{"branch": 3, "at": "q = (1/13, 0, 0)", "equivalent_wavevectors": 2, "frequency_cm-1": 33, "speed_km_per_s": 4.8, "lifetime_ps": 23, "percent_of_heat": 4.3}, {"branch": 2, "at": "q = (1/13, 0, 0)", "equivalent_wavevectors": 2, "frequency_cm-1": 17, "speed_km_per_s": 2.6, "lifetime_ps": 63, "percent_of_heat": 3.6}, {"branch": 3, "at": "q = (1/13, 0, 1/5)", "equivalent_wavevectors": 4, "frequency_cm-1": 37, "speed_km_per_s": 4.0, "lifetime_ps": 14, "percent_of_heat": 3.0}, {"branch": 2, "at": "q = (1/13, 0, 1/5)", "equivalent_wavevectors": 4, "frequency_cm-1": 21, "speed_km_per_s": 2.3, "lifetime_ps": 38, "percent_of_heat": 2.7}, {"branch": 3, "at": "q = (0, 0, 1/5)", "equivalent_wavevectors": 2, "frequency_cm-1": 19, "speed_km_per_s": 3.4, "lifetime_ps": 36, "percent_of_heat": 2.5}, {"branch": 1, "at": "q = (0, 0, 1/5)", "equivalent_wavevectors": 2, "frequency_cm-1": 13, "speed_km_per_s": 2.4, "lifetime_ps": 72, "percent_of_heat": 2.5}, {"branch": 2, "at": "q = (0, 1/3, 0)", "equivalent_wavevectors": 2, "frequency_cm-1": 16, "speed_km_per_s": 2.4, "lifetime_ps": 48, "percent_of_heat": 2.4}, {"branch": 3, "at": "q = (0, 1/3, 0)", "equivalent_wavevectors": 2, "frequency_cm-1": 26, "speed_km_per_s": 3.7, "lifetime_ps": 20, "percent_of_heat": 2.2}], "heat_capacity_weighted_anharmonic_linewidth_percent_of_frequency": 3.2, "cubic_forces_at_classical_thermal_displacements_percent_of_harmonic": 19, "four_phonon_percent_of_heat_carrying_phonons_scattering": 11, "tunnelling_percent_of_conductivity": 13}, "structure": {"cell": {"a": 3.903, "b": 17.074, "c": 12.56}, "sites": [["Sr", "4a", 0, 0.1006, 0], ["Sr", "4a", 0, 0.1276, 0.3618], ["Mn", "4a", 0, 0.4412, 0.2281], ["Hf", "4a", 0, 0.2136, 0.6496], ["S", "4a", 0, 0.0641, 0.6208], ["S", "4a", 0, 0.2787, 0.0122], ["S", "4a", 0, 0.302, 0.286], ["S", "4a", 0, 0.3579, 0.6728], ["S", "4a", 0, 0.5009, 0.3945]], "relaxed_in": "r²SCAN", "starting_structure": "a calculated one from the Alexandria database"}, "ground_state": {"method": "r²SCAN", "program": "dft", "energy_above_hull_meV_per_atom": 24, "magnetic_order": "antiferromagnetic"}, "notes_on_the_results": {"notes": ["The forces are those of the antiferromagnetic state that was calculated, at 0 K. Its spins then have less symmetry than the crystal, so the fit averages the force constants over their domains, and misses the harmonic forces by 0.4%. Heat that the spins carry is left out, and so is their scattering of phonons. That scattering would lower the lattice's part, above all where the spins are disordered. In our test at 300 K, MnF₂, MnO and MnTe, and NiO and Fe₂O₃ with a U, came out at 0.7 to 1.4 times their measured conductivities, but Cr₂O₃ at 3.4 times.", "The conductivity would be 12% higher without four-phonon scattering, and 2% lower in the relaxation-time approximation.", "Our own correction for the longest sound waves, which phono3py's mesh samples poorly, gives 14% of the conductivity.", "The grains' walls are taken to scatter every phonon. The conductivity in grains includes 0.19 W/(m K) of tunnelling, which was calculated again with the walls' scattering added to the modes' widths. The values by axis within one grain include tunnelling.", "Tunnelling isn't calculated again for the mean values without four-phonon scattering and with one isotope of each element, but is held at 0.19 W/(m K).", "By the fitted force constants, the lowest optical mode at Γ is 40 cm⁻¹, moving the atoms mostly along a, with 80% of its kinetic energy on Hf and 11% on S; and the lowest mode of the waves that double the cell, at q = (0, 0, 1/2), is 29 cm⁻¹, moving the atoms mostly along a, with 54% of its kinetic energy on Hf, 20% on S and 19% on Sr (11% on Sr1). Under 40 cm⁻¹ the fit can be off by tens of cm⁻¹, and can hide a weak instability. A mode can be low because its atoms are heavy, so these shares needn't show which atom is held most loosely.", "A separate calculation of its harmonic spectrum, by frozen waves, found no imaginary mode at its own wavevectors.", "The remaining notes are on the crystal's structure and ground state.", "Without a U, the gap in r²SCAN of a compound with moments on an open d shell can be several times too narrow."]}, "run_times": {"this_property": ["Drawing of randomly displaced supercells: 3 s on 4 vCPUs (AMD EPYC).", "r²SCAN single point, 44 runs (spin-polarised): from 49 s (144 atoms, 2 k-points) to 5.3 min (180 atoms, 2×2×2 k-mesh) on 16 vCPUs (AMD EPYC), summing to 70 min.", "PBEsol+U single point (36 atoms, 12 k-points, spin-polarised): 64 s on 4 vCPUs (AMD EPYC).", "PBEsol+U single point (36 atoms, 60 k-points, spin-polarised): 51 s on 16 vCPUs (AMD EPYC).", "PBEsol+U relaxation (36 atoms, 12 k-points, spin-polarised, 8 steps): 40 s on 16 vCPUs (AMD EPYC).", "PBEsol+U single point with band energies, 3 runs (36 atoms, 60 k-points, spin-polarised): from 67 s (bands at 10 k-points) to 2.5 min (bands at 62 k-points) on 16 vCPUs (AMD EPYC), summing to 5.1 min.", "PBEsol+U DFPT permittivity and Born charges with their ground state (36 atoms, 36 k-points, further k-points of its own for the field's response, spin-polarised): 5.8 min on 16 vCPUs (AMD EPYC).", "phono3py and FourPhonon, phonon Boltzmann transport with three-phonon scattering and randomly sampled four-phonon processes, after a fit of force constants to given forces (18 atoms, 390 three-phonon q-points): 4.9 min on 16 vCPUs (AMD EPYC).", "Together these used 23 vCPU-hours."]}}